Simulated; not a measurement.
{"formula": "Ag2TeO3", "space_group": "P2_1/c", "property": "refractive index and optical absorption", "method": {"name": "r²SCAN by independent particles, moved to HSE06's gap, without excitons, local fields, phonons or spin–orbit coupling", "program": "dft", "known_error": "In our tests on 54 crystals with direct gaps over 1.2 eV, it missed the refractive index measured below the gap by 3% on average, while Abbe numbers were about a quarter too high, and absorption near the edge was often only half the measured."}, "notes": ["If p, d or f levels of Te form a band edge, spin–orbit coupling mixes them, which can brighten a weak or forbidden transition, though not one that parity forbids, and can shrink the spread between polarisations.", "The onsets share the error of HSE06's gap. In our tests on 80 compounds of Cu or Ag, HSE06 missed the measured gap by 0.35 eV on average, and was usually too narrow.", "The remaining notes are on the crystal's structure and ground state.", "r²SCAN puts Cu's and Ag's filled d levels too high, so such a compound's gap is typically 0.8 to 1.5 eV too narrow, and can close."], "structure": {"cell": {"a": 4.912, "b": 10.467, "c": 7.149, "beta": 93.43}, "sites": [["Ag", "4e", 0.2635, 0.0737, 0.3861], ["Ag", "4e", 0.2625, 0.7521, 0.8867], ["Te", "4e", 0.2427, 0.0978, 0.8642], ["O", "4e", 0.1409, 0.611, 0.6277], ["O", "4e", 0.2424, 0.531, 0.1799], ["O", "4e", 0.2753, 0.2377, 0.6997]], "relaxed_in": "r²SCAN", "starting_structure": "a measured one from the Crystallography Open Database"}, "values": {"refractive_index_at_long_wavelengths": 2.22, "electronic_permittivity": 4.93, "refractive_index_at_589_nm": 2.31, "refractive_index_at_589_nm_by_polarisation": {"at 36° from c": 2.27, "along b": 2.33, "at 33° from a": 2.34}, "birefringence_at_long_wavelengths": 0.06, "birefringence_at_589_nm": 0.067, "abbe_number": 17, "onset_of_direct_absorption_at_1_per_μm_eV": 3.57, "onset_above_band_gap_eV": 0.45, "onset_of_direct_absorption_at_10_per_μm_eV": 4.02, "direct_absorption_at_589_nm_per_μm": 0, "efficiency_of_an_ideal_solar_cell_0.5_μm_thick_by_direct_absorption_percent": 1.1}, "ground_state": {"method": "r²SCAN", "program": "dft", "energy_above_hull_meV_per_atom": 32, "magnetic_order": "none"}, "notes_on_the_results": {"notes": ["Every transition is moved up by 1.09 eV, which makes the least direct gap 3.29 eV, as in HSE06. The band gap in HSE06 is 3.12 eV, and without phonons nothing is absorbed between the two.", "The transition across r²SCAN's least direct gap, at Γ, is weak: its Kane energy 2|p|²/m is 0.04 eV, as a mean over polarisations. The first transition at that point whose mean Kane energy is 1 eV or more lies 1.70 eV higher.", "Some polarisation reaches 1 per μm at 3.52 eV, and at 3.69 eV all of them do, a spread of 0.18 eV. The first polarisation lies at 32° from c and the last along b, 90° apart.", "Up to 10 eV, the mean ε₂, smoothed, has a peak of 5.1 at 4.7 eV.", "Sunlight (AM1.5G) offers 1.3 mA/cm² above the band gap of 3.12 eV, of which a film 500 nm thick on a mirror, with no reflection at its front, absorbs 0.4 by direct transitions. With only the radiative loss of a perfect absorber with that gap, a film's efficiency would be 1.1%."]}, "run_times": {"this_property": ["HSE06 single point with band energies (24 atoms, 45 k-points, bands at 6 k-points): 78 s on 16 vCPUs (AMD EPYC).", "r²SCAN single point with independent-particle optics, 2 runs (24 atoms, 48 k-points): 37 s (1 k-point for the optics, 36 empty bands) and 13 min (77 empty bands) on 4 vCPUs (AMD EPYC).", "Together these used 77 vCPU-minutes."]}}